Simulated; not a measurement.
{"formula": "BaAg2F4", "space_group": "I4_1/a", "property": "large polarons", "method": {"name": "r²SCAN, by Fröhlich's model and Feynman's solution of it, from the band masses, the Born charges and the vibrations at Γ", "program": "dft", "known_error": "In our tests on six simple semiconductors and halides, the electrons' coupling lay within 20% of the value that follows from measurements in five (listed by Devreese, arXiv:cond-mat/0004497) and was half of it in CuCl (whose measured phonon we took from memory), and holes, edges of d or f bands and compounds of Pb, Bi or Po weren't tested."}, "notes": ["Masses are in electron masses, at the polar phonons' energy from each band edge, and α is the Fröhlich coupling. The model leaves out short-range forces, which can trap a carrier whatever its α.", "The remaining notes are on the crystal's structure and ground state.", "r²SCAN puts Cu's and Ag's filled d levels too high, so such a compound's gap is typically 1 to 2 eV too narrow, and can close."], "caution": "Some of these results are doubtful; see the notes after them.", "values": {"electron_frohlich_coupling": null, "electron_polaron_binding_meV": null, "electron_polaron_mass_m_e": null, "hole_frohlich_coupling": null, "hole_polaron_binding_meV": null, "hole_polaron_mass_m_e": null, "mean_longitudinal_polar_phonon_meV": null}, "structure": {"origin_choice": 2, "cell": {"a": 6.485, "c": 11.709}, "sites": [["Ag", "8c", 0, 0, 0], ["Ba", "4b", 0, 0.25, 0.625], ["F", "16f", 0.1575, 0.0581, 0.8067]], "relaxed_in": "r²SCAN", "starting_structure": "a calculated one from the Alexandria database"}, "ground_state": {"method": "r²SCAN", "program": "dft", "energy_above_hull_meV_per_atom": 46, "magnetic_order": "none"}, "notes_on_the_results": {"notes": ["A polar vibration is so soft that the coupling depends on small errors in the forces. The lowest polar one lies at 8i cm⁻¹, and its kinetic energy is 95% Ag. Adding (2.5 meV)² to the square of each vibration's energy changes the coupling by more than our limit of 8%.", "ε∞ is 2.91 and ε₀ is too large to be sure of, and 1/ε∞ − 1/ε₀, as a mean over directions, is 0.229. The longitudinal polar modes that screen most lie between 6 and 47 meV. One mean stands for them only roughly. Of all this, only ε∞ counts as a value.", "Electrons, at Γ: the conductivity mass is 0.70, and α uses ⟨√m⟩² = 0.70. Summed over the polar modes, α is 4.61, and with a mean phonon of 27 meV the length √(ħ/2mω) is 14.1 Å. The polaron is bound by 135 meV, and its mass is 2.3. None of these numbers for the electrons counts as a value, since they rest on that soft vibration.", "Holes, at Γ: the conductivity mass is 4.8, and α uses ⟨√m⟩² = 5.0, over 2 bands. Summed over the polar modes, α is 12.11, and with a mean phonon of 28 meV the length √(ħ/2mω) is 5.2 Å. The polaron is bound by 520 meV, and its mass is 3200. With the band's anisotropy, the coupling is taken to add to the polaron's mass as α = 14.40 would in a round band. The bands' mixing, which is left out, would make the polaron heavier. By direction and band, the masses run from about 1.8 to 17 or more, so one mass stands for them only roughly. The polaron's binding and mass are unsure, since so strongly coupled a carrier may well trap itself and hop, which a large polaron's model doesn't describe. None of these numbers for the holes counts as a value, since they rest on that soft vibration.", "The lowest vibration at Γ, at 8i cm⁻¹, is too near zero to tell whether the crystal would distort."]}, "run_times": {"this_property": ["r²SCAN DFPT Γ-point phonons, permittivity and Born charges with their ground state (14 atoms, 75 k-points, further k-points of its own for the field's response): 49 s on 16 vCPUs (AMD EPYC).", "r²SCAN single point with band energies (14 atoms, 36 k-points, bands at 49 k-points): 18 s on 4 vCPUs (AMD EPYC).", "Together these used 14 vCPU-minutes."]}}